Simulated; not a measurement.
{"formula": "SrCa2PbS4", "space_group": "Imma", "property": "Bader charges", "method": {"name": "r²SCAN+rVV10, with Bader's analysis of the density", "program": "our DFT code", "known_error": "In our tests on over 100 crystals, our DFT code's and VASP's mean charges of an element differed by 0.01 e in the median, and by about 0.3 e at most, in perchlorates, where our DFT code's match a calculation with all the electrons."}, "notes": ["Sites are numbered by element in the order of the structure's list, and are given only where an element's atoms differ by 0.05 e or more.", "A Bader charge is not an oxidation state: in a salt it's usually smaller, and in an alloy it also counts how the atoms share the space.", "Our own script averages the atoms' charges, and gives any maximum of the density on a bond between two like atoms of a non-metal or metalloid to those atoms.", "The values leave out spin–orbit coupling.", "The remaining notes are on the crystal's structure and ground state.", "The gap in r²SCAN+rVV10 is typically 20 to 30% too narrow, by our tests.", "With spin–orbit coupling a gap in r²SCAN+rVV10 is usually too narrow, so it needn't be nearer the real one than the gap without."], "structure": {"cell": {"a": 8.236, "b": 8.27, "c": 11.67}, "sites": [["Sr", "4a", 0, 0, 0], ["Ca", "4b", 0, 0, 0.5], ["Ca", "4c", 0.25, 0.25, 0.25], ["Pb", "4d", 0.25, 0.25, 0.75], ["S", "8h", 0, 0.0108, 0.2548], ["S", "8i", 0.2407, 0.25, 0.4948]], "relaxed_in": "r²SCAN+rVV10", "starting_structure": "a calculated one from the Alexandria database"}, "values": {"mean_charges_e": {"Sr": 1.52, "Ca": 1.52, "Pb": 1.05, "S": -1.4}, "charges_of_unlike_sites_e": {"S1": -1.37, "S2": -1.44}, "mean_basin_volumes_Å3": {"Sr": 18.4, "Ca": 13.5, "Pb": 24.3, "S": 32.3}}, "ground_state": {"method": "r²SCAN+rVV10", "program": "our DFT code", "energy_above_hull_meV_per_atom": 21, "magnetic_order": "none"}, "run_times": {"this_property": ["Our DFT code, r²SCAN+rVV10 single point with Bader charges (16 atoms, 5×5×5 k-mesh): 14 s on 16 vCPUs (Intel Xeon)."]}}